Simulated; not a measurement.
{"formula": "LiSn3Sb(PO4)6", "space_group": "R3", "property": "electric field gradients and quadrupole couplings", "method": {"name": "r²SCAN", "program": "dft", "known_error": "In our tests on 74 crystals, 83 quadrupole couplings of various elements lay typically 10% from the measured ones, and within 25% four times in five, though small ones can be far off."}, "notes": ["The gradients are for atoms at rest. Vzz is the tensor's principal value of largest size. A coupling is the size of eQVzz/h, for the isotope's tabulated quadrupole moment Q (Stone, IAEA, INDC(NDS)-0833, 2021). A site's number counts its element's sites in the structure's order.", "Spin–orbit coupling is left out, which can move the gradients at and beside Sn and Sb. In our tests it moved some heavy elements' by next to nothing, and Bi's in Bi₂Se₃ by over half.", "The remaining notes are on the crystal's structure and ground state.", "The gap in r²SCAN is typically 20 to 30% too narrow, by our tests."], "structure": {"cell": {"a": 8.388, "c": 22.532}, "sites": [["Li", "3a", 0, 0, -0.0004], ["Sn", "3a", 0, 0, 0.1304], ["Sn", "3a", 0, 0, 0.3366], ["Sn", "3a", 0, 0, 0.8408], ["Sb", "3a", 0, 0, 0.6331], ["P", "9b", 0.0004, 0.2916, 0.2356], ["P", "9b", 0.0063, 0.7154, 0.7329], ["O", "9b", 0.0075, 0.8025, 0.792], ["O", "9b", 0.0222, 0.8323, 0.0677], ["O", "9b", 0.0196, 0.2137, 0.1767], ["O", "9b", 0.0832, 0.8547, 0.3864], ["O", "9b", 0.0834, 0.8632, 0.6827], ["O", "9b", 0.1661, 0.4613, 0.564], ["O", "9b", 0.1863, 0.4415, 0.9513], ["O", "9b", 0.1983, 0.4487, 0.2503]], "relaxed_in": "r²SCAN", "starting_structure": "a calculated one from the Alexandria database"}, "values": {"sites": {"Li": {"Vzz_1e21_V_per_m2": 0.0}, "Sn1": {"Vzz_1e21_V_per_m2": -2.8, "asymmetry": 0.0}, "Sn2": {"Vzz_1e21_V_per_m2": 1.04, "asymmetry": 0.0}, "Sn3": {"Vzz_1e21_V_per_m2": -1.52, "asymmetry": 0.0}, "Sb": {"Vzz_1e21_V_per_m2": 0.38, "asymmetry": 0.0, "Vzz_axis": "along c", "isotope": "121Sb", "quadrupole_coupling_size_MHz": 5.03, "highest_NQR_line_MHz": 1.51}, "P1": {"Vzz_1e21_V_per_m2": 1.47, "asymmetry": 0.67}, "P2": {"Vzz_1e21_V_per_m2": 1.95, "asymmetry": 0.58}, "O1": {"Vzz_1e21_V_per_m2": 12.3, "asymmetry": 0.23, "isotope": "17O", "quadrupole_coupling_size_MHz": 7.62, "highest_NQR_line_MHz": 2.26}, "O2": {"Vzz_1e21_V_per_m2": 10.4, "asymmetry": 0.62, "isotope": "17O", "quadrupole_coupling_size_MHz": 6.41, "highest_NQR_line_MHz": 1.81}, "O3": {"Vzz_1e21_V_per_m2": 12.6, "asymmetry": 0.17, "isotope": "17O", "quadrupole_coupling_size_MHz": 7.79, "highest_NQR_line_MHz": 2.32}, "O4": {"Vzz_1e21_V_per_m2": 11.9, "asymmetry": 0.22, "isotope": "17O", "quadrupole_coupling_size_MHz": 7.34, "highest_NQR_line_MHz": 2.18}, "O5": {"Vzz_1e21_V_per_m2": 12.7, "asymmetry": 0.37, "isotope": "17O", "quadrupole_coupling_size_MHz": 7.85, "highest_NQR_line_MHz": 2.3}, "O6": {"Vzz_1e21_V_per_m2": 10.9, "asymmetry": 0.53, "isotope": "17O", "quadrupole_coupling_size_MHz": 6.73, "highest_NQR_line_MHz": 1.92}, "O7": {"Vzz_1e21_V_per_m2": 11.0, "asymmetry": 0.27, "isotope": "17O", "quadrupole_coupling_size_MHz": 6.84, "highest_NQR_line_MHz": 2.02}, "O8": {"Vzz_1e21_V_per_m2": 13.7, "asymmetry": 0.29, "isotope": "17O", "quadrupole_coupling_size_MHz": 8.5, "highest_NQR_line_MHz": 2.51}}}, "ground_state": {"method": "r²SCAN", "program": "dft", "energy_above_hull_meV_per_atom": 0, "magnetic_order": "none"}, "notes_on_the_results": {"notes": ["By Löwdin's projections, Sb's p orbital along the axis of Vzz holds 0.55 electrons, and the two across it 0.55 each on average. These counts move charge from anions to cations, so they compare only between sites with like neighbours, and to about 0.03 electron. In our tests an imbalance of under 0.2 electron followed the gradient poorly.", "At Li, Vzz is under 0.005 in size, and is counted as zero."]}, "run_times": {"this_property": ["r²SCAN single point with electric field gradients (35 atoms, 98 k-points): 25 s on 16 vCPUs (Intel Xeon).", "r²SCAN single point (35 atoms, 98 k-points): 32 s on 16 vCPUs (Intel Xeon).", "Together these used 15 vCPU-minutes."]}}